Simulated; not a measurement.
{"formula": "Ba3Au3O", "space_group": "C2/m", "property": "lattice thermal conductivity", "of": {"temperature_K": 600}, "method": {"name": "the phonons' Boltzmann equation by relaxation times, with three-phonon and isotope scattering but none by electrons, and wave-like tunnelling between branches, on forces from r²SCAN", "program": "The DFT code and phono3py 4.13, with our own scripts for the force constants", "known_error": "In our tests near 300 K, some in PBEsol, crystals that were too anharmonic for this method or had imaginary modes came out at 0.3 to 4 times the measured value."}, "notes": ["The crystal is taken as perfectly ordered, and any mixing of its elements on one kind of site, as in a solid solution, would usually lower the conductivity, and greatly if their masses differ widely.", "In r²SCAN the crystal has no gap, or one of under 0.1 eV. Heat that electrons carry, which is most of a good metal's, is left out, and so is their scattering of phonons. In our test, InAs, InSb and black phosphorus, whose calculated gaps are under 0.1 eV, came within 13% of their measured conductivities. Cu, TiC and θ-TaN came within 15% of the lattice's part in published calculations that have that scattering, but W was 4 times as high. Al was about 2 to 3.5 times as high as published even without it. TiN, HfN, TaC and NbC, which were checked for their high values, were 4 to 9 times as high as published lattice parts.", "An element's sites are numbered in the order in which the structure lists them.", "The supercells' electrons are smeared by 0.2 eV, which weakens any anomaly that comes from the Fermi surface.", "Wavevectors q are in the reciprocal axes of the conventional cell.", "The values leave out spin–orbit coupling."], "caution": "Some of these results are doubtful; see the notes after them.", "structure": {"cell": {"a": 7.714, "b": 12.198, "c": 9.319, "beta": 103.5}, "sites": [["Ba", "4i", 0.1794, 0, 0.3895], ["Ba", "8j", 0.2039, 0.3371, 0.211], ["Au", "4g", 0, 0.1172, 0], ["Au", "4h", 0, 0.2836, 0.5], ["Au", "4i", 0.342, 0, 0.0854], ["O", "4i", 0.1549, 0, 0.6544]], "relaxed_in": "r²SCAN", "starting_structure": "a calculated one from the Alexandria database"}, "values": {"conductivity_W_per_m_K": null}, "ground_state": {"method": "r²SCAN", "program": "dft", "energy_above_hull_meV_per_atom": 70, "magnetic_order": "none"}, "notes_on_the_results": {"notes": ["The conductivity isn't settled, since the fitted force constants give imaginary phonons, among them one of 9i cm⁻¹ at q = (2/9, 0, −3/7) (in the Brillouin zone of C2/m), with 67% of its kinetic energy on Au (26% on Au3 and 25% on Au2) and 32% on Ba (22% on Ba2 and 10% on Ba1), which may be the fit's error or a real instability.", "With the imaginary modes simply left out, phono3py gives 0.21 W/(m K) at 600 K, as a mean over directions, with principal values from 0.18 to 0.24. That is by relaxation times and tunnelling, and without four-phonon scattering. It may be far off, and counts as no value. In our test in DFT, five real crystals with modes of up to 110i cm⁻¹ came out at 0.3 to 1.9 times their measured conductivities.", "Its harmonic spectrum, by frozen waves, leaves it unsettled whether any mode is imaginary. The lowest came out at 10i cm⁻¹ at q = (1/3, 0, −1/2)."]}, "run_times": {"this_property": ["Drawing of randomly displaced supercells: 2 s on 4 vCPUs (AMD EPYC).", "r²SCAN single point, 104 runs: from 16 s (42 atoms, 12 k-points) to 4.2 min (70 atoms, 16 k-points) on 16 vCPUs, summing to 1.8 h.", "phono3py, harmonic phonons, after a fit of force constants to given forces (14 atoms, 630 q-points): 90 s on 16 vCPUs (AMD EPYC).", "phono3py, phonon Boltzmann transport by relaxation times with three-phonon scattering, after a fit of force constants to given forces (14 atoms, 630 q-points): 4.3 min on 16 vCPUs (AMD EPYC).", "Together these used 31 vCPU-hours."]}}